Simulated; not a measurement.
{"formula": "Zn3Ti2O7", "space_group": "Cmc2_1", "property": "quasiparticle band gap", "method": {"name": "G₀W₀ from r²SCAN with the DFT code's correction for the incomplete basis and the self-energy's off-diagonal terms, without phonons or spin–orbit coupling, but for the values that name the coupling", "program": "The DFT code, with the basis correction and the off-diagonal terms from", "known_error": "In our tests on 28 compounds of Ti, V or Cr, G₀W₀ from r²SCAN with the basis correction and the self-energy's diagonal alone missed 9 measured band gaps by 0.3 eV on average (by 6% in the median) and by 0.9 at worst, and was too wide in 7 and too narrow in 2. It lay from 0.27 eV below to 2.61 eV above the 19 measured optical gaps, which excitons can lower, and differed from them by 32% in the median. Spin–orbit coupling was included in 24 of those tests. This record also has the off-diagonal terms, which usually narrow the gaps of Zn's oxides. With them, we have no test against measurement on like compounds."}, "notes": ["For the gap with spin–orbit coupling, each band edge is moved as the coupling moves it in r²SCAN.", "Excitons absorb light below this gap: by some tens of meV in a covalent semiconductor, by up to several tenths of an eV in an oxide, and by 1 to 4 eV where molecular ions or separate groups, such as NO₂⁻ or VO₄³⁻, hold them.", "Coordinates of k are in the reciprocal axes of the conventional cell."], "caution": "Some of these results are doubtful; see the notes after them.", "values": {"band_gap_eV": 4.37, "gap_type": "direct, or nearly so", "valence_top_at": "Γ", "conduction_bottom_at": "Γ", "least_direct_gap_eV": 4.37, "numerical_error_eV": 0.25, "quasiparticle_weight_at_valence_top": null, "quasiparticle_weight_at_conduction_bottom": 0.73, "gap_between_the_same_states_in_r²SCAN_eV": null, "gap_between_the_same_states_with_bare_exchange_eV": null, "band_gap_with_spin_orbit_eV": 4.37, "least_direct_gap_with_spin_orbit_eV": 4.37}, "structure": {"cell": {"a": 18.09, "b": 5.168, "c": 5.225}, "sites": [["Zn", "4a", 0, 0.2442, 0], ["Zn", "8b", 0.1991, 0.2717, 0.0772], ["Ti", "8b", 0.1037, 0.2527, 0.5421], ["O", "4a", 0, 0.1319, 0.5875], ["O", "8b", 0.0779, 0.4283, 0.2042], ["O", "8b", 0.1299, 0.0777, 0.8441], ["O", "8b", 0.2046, 0.3588, 0.4567]], "relaxed_in": "r²SCAN", "starting_structure": "a calculated one from the Alexandria database"}, "ground_state": {"method": "r²SCAN", "program": "dft", "energy_above_hull_meV_per_atom": 68, "band_gap_eV": 2.96, "magnetic_order": "none"}, "notes_on_the_results": {"notes": ["Other k-points, in another valley or along a flat band, lie so near an edge in energy that whether the gap is direct is too close to tell. Taken at face value, the valence band is about as high at the zone-boundary point k = (1, 0, 0) as at Γ, and the conduction band is about as high at the zone-boundary point k = (1, 0, 0) as at Γ.", "In r²SCAN the valence-band top is at a point near k = (1, 0.43, 0), where G₀W₀'s band is too near its own top to tell which is higher.", "In r²SCAN the conduction-band bottom is at the zone-boundary point k = (1, 0, 0), where G₀W₀'s band is too near its own bottom to tell which is lower.", "On 36 k-points, with the screening and the empty bands cut off at 100 eV, G₀W₀'s gap is an unconverged 4.57 eV between the two states that form the edges with the basis correction, but before the bands mix. Extrapolating the mesh, from 15 and 36 points, changes that by 0.00 eV. The DFT code's own correction for the incomplete basis, taken from two further runs on that finer mesh, one without it and one with it and with the program's own choice of bands and screening cutoff, changes it by −0.05 eV. The self-energy's off-diagonal terms, which let the bands mix, are from one more run on that mesh, and change the gap by −0.14 eV. The numerical error is about ±0.25 eV, mostly from the basis. The basis's share of that error isn't measured for this crystal, but is taken as 40% of the correction, and at least 0.25 eV. That of the mixing isn't estimated, and is left out.", "Where r²SCAN mixes Zn's filled 3d levels into the valence top, the off-diagonal terms can undo part of that and raise the top, though no second code has checked by how much.", "The off-diagonal terms bring another state to the valence top, so its weight Z and the gaps between the same states aren't given.", "The compact d levels of Ti and Zn converge very slowly with the basis in GW, so where they form a band edge, the gap rests on the DFT code's correction for that basis, and may be off by a few tenths of an eV. Its accuracy isn't established for Ti and Zn, where the error may be larger.", "Spin–orbit coupling changes r²SCAN's gap by under 0.02 eV.", "The quasiparticle equation is linearised, but for the off-diagonal terms' effect, which is the difference between its roots with and without them. The weights Z are from the runs without the basis correction.", "The DFT code gives the quasiparticle levels and their correction for the basis, and our own scripts extrapolate them in k-points and interpolate them onto a denser mesh of k-points."]}, "run_times": {"this_property": ["G₀W₀@r²SCAN quasiparticle energies with their ground state (24 atoms, 15 k-points, 657 bands, 100 eV screening cutoff): 1.8 min on 4 vCPUs (AMD EPYC).", "G₀W₀@r²SCAN quasiparticle energies with their ground state (24 atoms, 36 k-points, 657 bands, 100 eV screening cutoff): 88 s on 16 vCPUs (AMD EPYC).", "r²SCAN single point with band energies, 2 runs (24 atoms, 36 k-points): 14 s (bands at 3 k-points) and 19 s (bands at 13 k-points) on 4 vCPUs (AMD EPYC).", "G₀W₀@r²SCAN quasiparticle energies without the basis correction, with their ground state (24 atoms, 36 k-points, 657 bands, 100 eV screening cutoff): 4.7 min on 4 vCPUs (Intel Xeon).", "G₀W₀@r²SCAN quasiparticle energies with the basis correction, with their ground state (24 atoms, 36 k-points, 478 bands, 100 eV screening cutoff): 5.3 min on 4 vCPUs (Intel Xeon).", "G₀W₀@r²SCAN quasiparticle energies with the basis correction and off-diagonal terms, with their ground state (24 atoms, 36 k-points, 478 bands, 100 eV screening cutoff): 11 min on 4 vCPUs (Intel Xeon).", "r²SCAN+SOC single point with band energies (24 atoms, 36 k-points, with a search for the band edges over many further k-points): 35 s on 16 vCPUs (AMD EPYC).", "Together these used 2.1 vCPU-hours."]}}